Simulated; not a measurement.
{"formula": "AsSeS", "space_group": "C2/m", "property": "one free layer's structure and bands, and the energy to peel it off the crystal", "method": {"name": "r²SCAN+rVV10, with HSE06 for the gap that is marked so", "program": "dft", "known_error": "In our tests its exfoliation energies lay within the wide scatter of measurements for three crystals and 35% under the one measurement for a fourth, the gaps of 11 monolayers were on average a fifth narrower than tunnelling spectra give on a substrate (which itself narrows them), and the ionisation energies of three dichalcogenides were within 0.15 eV of the usual values on a substrate, so that with the narrow gaps their affinities came out 0.4 to 0.6 eV too large, while wide-gap BN's ionisation energy was 1.5 eV too small. Those tests were all without HSE06."}, "notes": ["Here k is in the reciprocal vectors of the layer's cell.", "The layer's values leave out spin–orbit coupling.", "The shortest contact between the crystal's layers is Se–Se.", "The layer was relaxed with about 14 Å of vacuum between its images, keeping its symmetry, and wasn't tested for distortions or unstable vibrations. Its cell is converged to about 0.3% by its stress, with any steps made between relaxations in fixed cells.", "The space group and the ground state are the bulk crystal's, as are the sizes of the errors in the later notes, though their warnings about the method hold for the layer too."], "caution": "Some of these results are doubtful; see the notes after them.", "values": {"exfoliation_energy_meV_per_Å2": 26.4, "exfoliation_energy_meV_per_atom": 113, "layer_band_gap_eV": 1.21, "layer_gap_is_direct": false, "layer_least_direct_gap_eV": 1.58, "layer_valence_top_at": "a point near k = (0.29, 0.03)", "layer_conduction_bottom_at": "Γ", "layer_band_gap_hse06_eV": 1.69, "layer_ionisation_energy_eV": 4.88, "layer_electron_affinity_eV": 3.68, "layer_magnetic_order": "none", "layer_thickness_between_outermost_nuclei_Å": 2.63, "layer_strain_when_freed_percent": {"least": 0.0, "greatest": 1.3}, "layer_spacing_in_the_crystal_Å": 5.31, "shortest_contact_between_layers_Å": 3.24}, "structure": {"free_layer": {"layer_group_in_its_standard_setting": "c2/m11", "cell": {"a": 3.78, "b": 7.109, "gamma": 105.42}, "columns": ["element", "x", "y", "height_Å"], "atoms": [["As", 0.3339, 0.6678, -1.017], ["As", 0.6661, 0.3322, 1.017], ["Se", 0.6895, 0.3789, -1.314], ["Se", 0.3105, 0.6211, 1.314], ["S", 0.9657, 0.9313, -0.906], ["S", 0.0343, 0.0687, 0.906]], "relaxed_in": "r²SCAN+rVV10"}, "bulk_crystal": {"cell": {"a": 10.626, "b": 3.781, "c": 8.668, "beta": 128.7}, "sites": [["As", "4i", 0.2349, 0, 0.1699], ["Se", "4i", 0.4345, 0, 0.1259], ["S", "4i", 0.1203, 0, 0.5642]], "relaxed_in": "r²SCAN+rVV10", "starting_structure": "a calculated one from the Alexandria database"}}, "ground_state": {"method": "r²SCAN+rVV10", "program": "dft", "energy_above_hull_meV_per_atom": 110, "magnetic_order": "none"}, "notes_on_the_results": {"notes": ["Where the edges lie is less sure than the gap, since other valleys may come close.", "In HSE06, by the DFT code, at the same positions and without spin–orbit coupling, the layer's gap is 1.69 eV, indirect by 0.42 eV. The crystal's gap in HSE06 is 0.72 eV.", "The remaining notes are on the crystal's structure and ground state.", "In r²SCAN+rVV10, a gap as narrow as this crystal's is often half the real one, or less."]}, "run_times": {"this_property": ["r²SCAN+rVV10 single point, 5 runs (6 atoms): from 10 s (36 k-points, cell with vacuum) to 29 s (448 k-points) on 4 vCPUs (AMD EPYC), summing to 1.8 min.", "r²SCAN+rVV10 single point, 5 runs (6 atoms, 448 k-points): 7 to 13 s each on 16 vCPUs (AMD EPYC), summing to 55 s.", "r²SCAN+rVV10 relaxation in a fixed cell, 4 runs (6 atoms, 64 k-points, cell with vacuum): from 9 s to 12 s (both of those: 6 steps) on 16 vCPUs (AMD EPYC), summing to 41 s.", "r²SCAN+rVV10 single point with band energies, 2 runs (6 atoms, 36 k-points, cell with vacuum): 8 s (bands at 49 k-points) and 10 s (bands at 61 k-points) on 16 vCPUs (AMD EPYC).", "r²SCAN+rVV10 single point with band energies, 3 runs (6 atoms, 36 k-points, cell with vacuum): from 11 s (bands at 8 k-points) to 13 s (bands at 15 k-points) on 4 vCPUs (AMD EPYC), summing to 35 s.", "HSE06 single point with band energies (6 atoms, 40 k-points, bands at 5 k-points, cell with vacuum): 31 s on 32 vCPUs (AMD EPYC).", "HSE06 single point with band energies (6 atoms, 135 k-points, bands at 9 k-points): 24 s on 16 vCPUs (AMD EPYC).", "Together these used 63 vCPU-minutes."]}}